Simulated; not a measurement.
{"formula": "Cs4VPo4", "space_group": "P4_2/nmc", "property": "electric field gradients and quadrupole couplings", "method": {"name": "r²SCAN+rVV10", "program": "dft", "known_error": "In our tests on 74 crystals, none a known magnet or with a U, 83 quadrupole couplings lay typically 10% from the measured ones, but small ones can be far off, and in four salts with nearly degenerate d orbitals Fe's Mössbauer splittings were mostly 1.6 to 3 times too large."}, "notes": ["The gradients are for atoms at rest. Vzz is the tensor's principal value of largest size. A coupling is the size of eQVzz/h, for the isotope's tabulated quadrupole moment Q (Stone, IAEA, INDC(NDS)-0833, 2021).", "Spin–orbit coupling is left out, which can move the gradients at and beside Po. In our tests it moved some heavy elements' by next to nothing, and Bi's in Bi₂Se₃ by over half.", "We haven't compared a gradient at Po with measurement, so the known error doesn't cover it.", "The gradients are those of the magnetic state, whose order, uneven filling of the orbitals or slight distortion can give a site a gradient or an asymmetry that the structure's symmetry forbids. Where it makes a site's atoms differ, the largest is given. An NQR line leaves out the hyperfine field of that order, which would split it.", "The remaining notes are on the crystal's structure and ground state.", "Nearly all the compounds of Po from which the hull is built are copies of like elements' compounds, so a missing competing phase is likelier than usual.", "The ground state's band edges weren't searched for again with spin–orbit coupling, so its gap with that may be too wide. The ground state's two gaps alone don't show whether spin–orbit coupling has inverted the bands.", "Without spin–orbit coupling, the gap in r²SCAN+rVV10 of a compound of Pb, Bi or Po can be far wider than the real one, as it is in PbTe and Bi₂Te₃.", "With spin–orbit coupling a gap in r²SCAN+rVV10 is usually too narrow, unless the bands are inverted, so it needn't be nearer the real one than the gap without.", "r²SCAN+rVV10 can choose the wrong magnetic order, or give one to a crystal that really has none."], "caution": "The crystal's structure or ground state is in some doubt; see the notes after the results.", "values": {"sites": {"Cs": {"Vzz_1e21_V_per_m2": 3.27, "asymmetry": 0.02, "isotope": "133Cs", "quadrupole_coupling_size_MHz": 0.272, "highest_NQR_line_MHz": 0.058}, "V": {"Vzz_1e21_V_per_m2": -5.3, "asymmetry": 0.01, "Vzz_axis": "along c", "isotope": "51V", "quadrupole_coupling_size_MHz": 6.66, "highest_NQR_line_MHz": 1.43}, "Po": {"Vzz_1e21_V_per_m2": 22.5, "asymmetry": 0.65}}}, "structure": {"origin_choice": 2, "cell": {"a": 10.747, "c": 7.978}, "sites": [["Cs", "8g", 0.25, 0.0272, 0.5872], ["V", "2a", 0.75, 0.25, 0.75], ["Po", "8g", 0.25, 0.5409, 0.0719]], "relaxed_in": "r²SCAN+rVV10", "starting_structure": "a guess, made by putting other elements into another crystal's structure, with its cell estimated from like compounds, by learned potentials and a fit to DFT's volumes"}, "ground_state": {"method": "r²SCAN+rVV10", "program": "dft", "energy_above_hull_meV_per_atom": 38, "magnetic_order": "antiferromagnetic", "kind_of_order_is_decided_in_this_method": false}, "notes_on_the_results": {"notes": ["By Löwdin's projections, V's d orbitals hold 3.71 electrons, and dxy + dx²−y² − (dxz + dyz)/2 − dz² is −0.40, with z along the axis of Vzz. These counts move charge from anions to cations, so they compare only between sites with like neighbours, and to about 0.03 electron. A positive imbalance makes Vzz more positive, but uneven p orbitals, which aren't counted, often outweigh it.", "The remaining notes are on the crystal's structure and ground state.", "The magnetic order is undecided, since the lowest states are too close to rank with confidence. The spins lie 8.0 Å or more apart and hardly couple, so they would be paramagnetic at all but the lowest temperatures.", "The gap depends on the order: in r²SCAN+rVV10 and on the same k-points, another state, with a net moment of 1.0 μB per formula unit, has a gap that is 0.09 eV narrower."]}, "run_times": {"this_property": ["r²SCAN+rVV10 single point with electric field gradients (36 atoms, 32 k-points, spin-polarised): 3.3 min on 16 vCPUs (AMD EPYC).", "r²SCAN+rVV10 single point (36 atoms, 32 k-points, spin-polarised): 9.2 min on 16 vCPUs (Intel Xeon).", "Together these used 3.3 vCPU-hours."]}}